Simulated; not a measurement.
{"series": "the step X–H → bare X + H on a nearby anion (X is the site's own atom), at the dangling bonds in a stack of Si₄O₅N₂ on Si(001)", "what_changes": "the site", "about": "These values are gathered from the members' own records, and the series may have further members that aren't given here. A pair of members is compared in the methods that have both. The methods disagree on it if two put it in opposite orders, each by more than any stated margin, and it's otherwise too close to tell if one is within that margin. Signs are counted likewise. A percentage is null where the mean size is within the margin. Agreement between methods doesn't show that they're right.", "quantities": [{"quantity": "the barrier from the start, in eV", "methods_and_checks": ["Plane-wave PAW DFT, with waves that fade out about a cutoff of 510 eV and end at 561, the one k-point (¼, ¼, ¼) and 0.01 eV of Gaussian smearing. A learned potential proposed each route, and r²SCAN and HSE06 each relaxed its ends and its elastic band, unless a member's note says otherwise. The other hybrids are single points on HSE06's path, and the other functionals on r²SCAN's. Each member has its own lowest route, so the partner atoms can differ, as well as what the series changes. A route has a start and an end. Each is this route's own local minimum, with the reactants or the products side by side, and their lowest form can lie well under it. Against 10 measured activation energies of H₂'s reaction with dangling bonds and of the H's loss, with zero-point terms, HSE06 was 0.35 eV off on average (16% of their size). That missed our marks, but beat predicting no change between like cases. The others' mean misses were: HISS 0.36 eV (17%), r²SCAN 0.39 eV (18%). At the Si and Ge of a channel, its barriers counted from H₂ in the gas were on average 0.33 eV too low (21%), and its energies to free an H atom 0.48 eV too high (18%). Some of the measured barriers count from H₂ dissolved in the oxide, which could move that first error by 0.1 eV (6%) either way. Those are all in Si, SiGe, SiC or SiO₂, and no other material's, passivant's or step's energy was checked."], "members": [{"member": "a dangling bond on N, backed by two Si, at H144, 4.6 Å into the amorphous Si₄O₅N₂ from interface 2, Si(001) under Si₄O₅N₂", "HSE06": 2.73, "HISS": 2.9, "r²SCAN": 2.7, "RPBE": 2.62}, {"member": "a dangling bond on N, backed by two Si, at H146, 3.7 Å into the amorphous Si₄O₅N₂ from interface 2, Si(001) under Si₄O₅N₂", "HSE06": 2.94, "HISS": 3.14, "r²SCAN": 2.95, "RPBE": 2.74}, {"member": "a dangling bond on Si, backed by three Si (a centre of the Pb family), at H119, 0.9 Å into the Si from interface 1, Si(001) under Si₄O₅N₂", "note": "In HSE06 the step between the relaxed ends differs from its name, as Si118–O185 also forms. The two paths differ in whether Si118–O185 changes, so some of the functionals' spread may come from that.", "HSE06": 2.0, "HISS": 2.19, "r²SCAN": 1.98, "RPBE": 1.87}, {"member": "a dangling bond on Si, backed by three Si (a model of the Pb1 centre), at H122, 1.0 Å into the Si from interface 2, Si(001) under Si₄O₅N₂", "note": "In r²SCAN the end lies under 0.03 eV below the top, and so is hardly a minimum.", "HSE06": 1.93, "HISS": 2.18, "r²SCAN": 1.91, "RPBE": 1.69}, {"member": "a dangling bond on Si, backed by two N and one O, at H148, 4.1 Å into the amorphous Si₄O₅N₂ from interface 1, Si(001) under Si₄O₅N₂", "note": "In HSE06 and r²SCAN the program warned that an end may lie above its minimum, which would make the barrier from it too low. In HSE06 the path from the end has to climb at least 2.01 eV out of a well past the top, which is more than its barrier. So no rate is given that way. In HSE06 the path passes a well of at least 2.01 eV, so it is more than one step, and only one of its tops was climbed. In HSE06 the path dips at least 1.11 eV under its start on that side of the top, so the barrier from that dip is higher. In r²SCAN the path from the end has to climb at least 2.02 eV out of a well past the top, which is more than its barrier. So no rate is given that way. In r²SCAN the path passes a well of at least 2.02 eV, so it is more than one step, and only one of its tops was climbed. In r²SCAN the path dips at least 1.13 eV under its start on that side of the top, so the barrier from that dip is higher.", "HSE06": 1.76, "HISS": 2.0, "r²SCAN": 1.7, "RPBE": 1.47}, {"member": "a dangling bond on Si, backed by two N and one O, at H150, 1.9 Å into the amorphous Si₄O₅N₂ from interface 1, Si(001) under Si₄O₅N₂", "HSE06": 3.39, "HISS": 3.71, "r²SCAN": 3.4, "RPBE": 3.07}], "agreement": {"margin": 0.05, "all methods": {"on_each_member's_sign": {"agree": 6, "disagree": 0}, "on_each_pair's_order": {"agree": 14, "disagree": 0, "too_close_to_tell": 1}}, "HISS against HSE06": {"on_each_member's_sign": {"agree": 6, "disagree": 0}, "on_each_pair's_order": {"agree": 14, "disagree": 0, "too_close_to_tell": 1}, "mean_difference": 0.228, "mean_absolute_difference_as_percent_of_the_mean_size": 9.3, "mean_absolute_difference_in_changes_between_members_as_percent_of_their_mean_size": 8.1}, "r²SCAN against HSE06": {"on_each_member's_sign": {"agree": 6, "disagree": 0}, "on_each_pair's_order": {"agree": 15, "disagree": 0}, "mean_difference": -0.0183, "mean_absolute_difference_as_percent_of_the_mean_size": 1.0, "mean_absolute_difference_in_changes_between_members_as_percent_of_their_mean_size": 3.9}, "RPBE against HSE06": {"on_each_member's_sign": {"agree": 6, "disagree": 0}, "on_each_pair's_order": {"agree": 15, "disagree": 0}, "mean_difference": -0.215, "mean_absolute_difference_as_percent_of_the_mean_size": 8.7, "mean_absolute_difference_in_changes_between_members_as_percent_of_their_mean_size": 13.2}}}, {"quantity": "the reverse barrier, in eV", "methods_and_checks": ["Plane-wave PAW DFT, with waves that fade out about a cutoff of 510 eV and end at 561, the one k-point (¼, ¼, ¼) and 0.01 eV of Gaussian smearing. A learned potential proposed each route, and r²SCAN and HSE06 each relaxed its ends and its elastic band, unless a member's note says otherwise. The other hybrids are single points on HSE06's path, and the other functionals on r²SCAN's. Each member has its own lowest route, so the partner atoms can differ, as well as what the series changes. A route has a start and an end. Each is this route's own local minimum, with the reactants or the products side by side, and their lowest form can lie well under it. Against 10 measured activation energies of H₂'s reaction with dangling bonds and of the H's loss, with zero-point terms, HSE06 was 0.35 eV off on average (16% of their size). That missed our marks, but beat predicting no change between like cases. The others' mean misses were: HISS 0.36 eV (17%), r²SCAN 0.39 eV (18%). At the Si and Ge of a channel, its barriers counted from H₂ in the gas were on average 0.33 eV too low (21%), and its energies to free an H atom 0.48 eV too high (18%). Some of the measured barriers count from H₂ dissolved in the oxide, which could move that first error by 0.1 eV (6%) either way. Those are all in Si, SiGe, SiC or SiO₂, and no other material's, passivant's or step's energy was checked."], "members": [{"member": "a dangling bond on N, backed by two Si, at H144, 4.6 Å into the amorphous Si₄O₅N₂ from interface 2, Si(001) under Si₄O₅N₂", "HSE06": 0.54, "HISS": 0.6, "r²SCAN": 0.54, "RPBE": 0.51}, {"member": "a dangling bond on N, backed by two Si, at H146, 3.7 Å into the amorphous Si₄O₅N₂ from interface 2, Si(001) under Si₄O₅N₂", "HSE06": 0.36, "HISS": 0.43, "r²SCAN": 0.37, "RPBE": 0.27}, {"member": "a dangling bond on Si, backed by three Si (a centre of the Pb family), at H119, 0.9 Å into the Si from interface 1, Si(001) under Si₄O₅N₂", "note": "In HSE06 the step between the relaxed ends differs from its name, as Si118–O185 also forms. The two paths differ in whether Si118–O185 changes, so some of the functionals' spread may come from that.", "HSE06": 0.89, "HISS": 1.05, "r²SCAN": 0.67, "RPBE": 0.49}, {"member": "a dangling bond on Si, backed by three Si (a model of the Pb1 centre), at H122, 1.0 Å into the Si from interface 2, Si(001) under Si₄O₅N₂", "note": "In r²SCAN the end lies under 0.03 eV below the top, and so is hardly a minimum.", "HSE06": 0.05, "HISS": 0.08, "r²SCAN": 0.01, "RPBE": 0.01}, {"member": "a dangling bond on Si, backed by two N and one O, at H148, 4.1 Å into the amorphous Si₄O₅N₂ from interface 1, Si(001) under Si₄O₅N₂", "note": "In HSE06 and r²SCAN the program warned that an end may lie above its minimum, which would make the barrier from it too low. In HSE06 the path from the end has to climb at least 2.01 eV out of a well past the top, which is more than its barrier. So no rate is given that way. In HSE06 the path passes a well of at least 2.01 eV, so it is more than one step, and only one of its tops was climbed. In HSE06 the path dips at least 1.11 eV under its start on that side of the top, so the barrier from that dip is higher. In r²SCAN the path from the end has to climb at least 2.02 eV out of a well past the top, which is more than its barrier. So no rate is given that way. In r²SCAN the path passes a well of at least 2.02 eV, so it is more than one step, and only one of its tops was climbed. In r²SCAN the path dips at least 1.13 eV under its start on that side of the top, so the barrier from that dip is higher.", "HSE06": 1.43, "HISS": 1.59, "r²SCAN": 1.3, "RPBE": 1.2}, {"member": "a dangling bond on Si, backed by two N and one O, at H150, 1.9 Å into the amorphous Si₄O₅N₂ from interface 1, Si(001) under Si₄O₅N₂", "HSE06": 0.68, "HISS": 0.76, "r²SCAN": 0.53, "RPBE": 0.57}], "agreement": {"margin": 0.05, "all methods": {"on_each_member's_sign": {"agree": 5, "disagree": 0, "too_close_to_tell": 1}, "on_each_pair's_order": {"agree": 12, "disagree": 1, "too_close_to_tell": 2}}, "HISS against HSE06": {"on_each_member's_sign": {"agree": 5, "disagree": 0, "too_close_to_tell": 1}, "on_each_pair's_order": {"agree": 15, "disagree": 0}, "mean_difference": 0.0933, "mean_absolute_difference_as_percent_of_the_mean_size": 14.2, "mean_absolute_difference_in_changes_between_members_as_percent_of_their_mean_size": 11.1}, "r²SCAN against HSE06": {"on_each_member's_sign": {"agree": 5, "disagree": 0, "too_close_to_tell": 1}, "on_each_pair's_order": {"agree": 14, "disagree": 0, "too_close_to_tell": 1}, "mean_difference": -0.0883, "mean_absolute_difference_as_percent_of_the_mean_size": 13.9, "mean_absolute_difference_in_changes_between_members_as_percent_of_their_mean_size": 19.6}, "RPBE against HSE06": {"on_each_member's_sign": {"agree": 5, "disagree": 0, "too_close_to_tell": 1}, "on_each_pair's_order": {"agree": 13, "disagree": 1, "too_close_to_tell": 1}, "mean_difference": -0.15, "mean_absolute_difference_as_percent_of_the_mean_size": 22.8, "mean_absolute_difference_in_changes_between_members_as_percent_of_their_mean_size": 28.3}}}, {"quantity": "the reaction energy, in eV", "methods_and_checks": ["Plane-wave PAW DFT, with waves that fade out about a cutoff of 510 eV and end at 561, the one k-point (¼, ¼, ¼) and 0.01 eV of Gaussian smearing. A learned potential proposed each route, and r²SCAN and HSE06 each relaxed its ends and its elastic band, unless a member's note says otherwise. The other hybrids are single points on HSE06's path, and the other functionals on r²SCAN's. Each member has its own lowest route, so the partner atoms can differ, as well as what the series changes. A route has a start and an end. Each is this route's own local minimum, with the reactants or the products side by side, and their lowest form can lie well under it. Against 10 measured activation energies of H₂'s reaction with dangling bonds and of the H's loss, with zero-point terms, HSE06 was 0.35 eV off on average (16% of their size). That missed our marks, but beat predicting no change between like cases. The others' mean misses were: HISS 0.36 eV (17%), r²SCAN 0.39 eV (18%). At the Si and Ge of a channel, its barriers counted from H₂ in the gas were on average 0.33 eV too low (21%), and its energies to free an H atom 0.48 eV too high (18%). Some of the measured barriers count from H₂ dissolved in the oxide, which could move that first error by 0.1 eV (6%) either way. Those are all in Si, SiGe, SiC or SiO₂, and no other material's, passivant's or step's energy was checked."], "members": [{"member": "a dangling bond on N, backed by two Si, at H144, 4.6 Å into the amorphous Si₄O₅N₂ from interface 2, Si(001) under Si₄O₅N₂", "HSE06": 2.19, "HISS": 2.3, "r²SCAN": 2.16, "RPBE": 2.1}, {"member": "a dangling bond on N, backed by two Si, at H146, 3.7 Å into the amorphous Si₄O₅N₂ from interface 2, Si(001) under Si₄O₅N₂", "HSE06": 2.58, "HISS": 2.71, "r²SCAN": 2.57, "RPBE": 2.47}, {"member": "a dangling bond on Si, backed by three Si (a centre of the Pb family), at H119, 0.9 Å into the Si from interface 1, Si(001) under Si₄O₅N₂", "note": "In HSE06 the step between the relaxed ends differs from its name, as Si118–O185 also forms. The two paths differ in whether Si118–O185 changes, so some of the functionals' spread may come from that.", "HSE06": 1.11, "HISS": 1.14, "r²SCAN": 1.31, "RPBE": 1.38}, {"member": "a dangling bond on Si, backed by three Si (a model of the Pb1 centre), at H122, 1.0 Å into the Si from interface 2, Si(001) under Si₄O₅N₂", "note": "In r²SCAN the end lies under 0.03 eV below the top, and so is hardly a minimum.", "HSE06": 1.88, "HISS": 2.1, "r²SCAN": 1.9, "RPBE": 1.68}, {"member": "a dangling bond on Si, backed by two N and one O, at H148, 4.1 Å into the amorphous Si₄O₅N₂ from interface 1, Si(001) under Si₄O₅N₂", "note": "In HSE06 and r²SCAN the program warned that an end may lie above its minimum, which would make the barrier from it too low. In HSE06 the path from the end has to climb at least 2.01 eV out of a well past the top, which is more than its barrier. So no rate is given that way. In HSE06 the path passes a well of at least 2.01 eV, so it is more than one step, and only one of its tops was climbed. In HSE06 the path dips at least 1.11 eV under its start on that side of the top, so the barrier from that dip is higher. In r²SCAN the path from the end has to climb at least 2.02 eV out of a well past the top, which is more than its barrier. So no rate is given that way. In r²SCAN the path passes a well of at least 2.02 eV, so it is more than one step, and only one of its tops was climbed. In r²SCAN the path dips at least 1.13 eV under its start on that side of the top, so the barrier from that dip is higher.", "HSE06": 0.34, "HISS": 0.41, "r²SCAN": 0.4, "RPBE": 0.27}, {"member": "a dangling bond on Si, backed by two N and one O, at H150, 1.9 Å into the amorphous Si₄O₅N₂ from interface 1, Si(001) under Si₄O₅N₂", "HSE06": 2.71, "HISS": 2.96, "r²SCAN": 2.87, "RPBE": 2.5}], "agreement": {"margin": 0.05, "all methods": {"on_each_member's_sign": {"agree": 6, "disagree": 0}, "on_each_pair's_order": {"agree": 14, "disagree": 0, "too_close_to_tell": 1}}, "HISS against HSE06": {"on_each_member's_sign": {"agree": 6, "disagree": 0}, "on_each_pair's_order": {"agree": 15, "disagree": 0}, "mean_difference": 0.135, "mean_absolute_difference_as_percent_of_the_mean_size": 7.5, "mean_absolute_difference_in_changes_between_members_as_percent_of_their_mean_size": 9.5}, "r²SCAN against HSE06": {"on_each_member's_sign": {"agree": 6, "disagree": 0}, "on_each_pair's_order": {"agree": 15, "disagree": 0}, "mean_difference": 0.0667, "mean_absolute_difference_as_percent_of_the_mean_size": 4.4, "mean_absolute_difference_in_changes_between_members_as_percent_of_their_mean_size": 10.3}, "RPBE against HSE06": {"on_each_member's_sign": {"agree": 6, "disagree": 0}, "on_each_pair's_order": {"agree": 14, "disagree": 0, "too_close_to_tell": 1}, "mean_difference": -0.0683, "mean_absolute_difference_as_percent_of_the_mean_size": 8.8, "mean_absolute_difference_in_changes_between_members_as_percent_of_their_mean_size": 17.0}}}, {"quantity": "the top's height over the separated reactants, with the site neutral, any molecule in the gas and any carrier at the band edge of Si, in eV", "methods_and_checks": ["Plane-wave PAW DFT, with waves that fade out about a cutoff of 510 eV and end at 561, the one k-point (¼, ¼, ¼) and 0.01 eV of Gaussian smearing. A learned potential proposed each route, and r²SCAN and HSE06 each relaxed its ends and its elastic band, unless a member's note says otherwise. The other hybrids are single points on HSE06's path, and the other functionals on r²SCAN's. Each member has its own lowest route, so the partner atoms can differ, as well as what the series changes. A route has a start and an end. Each is this route's own local minimum, with the reactants or the products side by side, and their lowest form can lie well under it. Against 10 measured activation energies of H₂'s reaction with dangling bonds and of the H's loss, with zero-point terms, HSE06 was 0.35 eV off on average (16% of their size). That missed our marks, but beat predicting no change between like cases. The others' mean misses were: HISS 0.36 eV (17%), r²SCAN 0.39 eV (18%). At the Si and Ge of a channel, its barriers counted from H₂ in the gas were on average 0.33 eV too low (21%), and its energies to free an H atom 0.48 eV too high (18%). Some of the measured barriers count from H₂ dissolved in the oxide, which could move that first error by 0.1 eV (6%) either way. Those are all in Si, SiGe, SiC or SiO₂, and no other material's, passivant's or step's energy was checked."], "members": [{"member": "a dangling bond on N, backed by two Si, at H144, 4.6 Å into the amorphous Si₄O₅N₂ from interface 2, Si(001) under Si₄O₅N₂", "HSE06": 2.73, "HISS": 2.9, "r²SCAN": 2.7, "RPBE": 2.62}, {"member": "a dangling bond on N, backed by two Si, at H146, 3.7 Å into the amorphous Si₄O₅N₂ from interface 2, Si(001) under Si₄O₅N₂", "HSE06": 2.94, "HISS": 3.14, "r²SCAN": 2.95, "RPBE": 2.74}, {"member": "a dangling bond on Si, backed by three Si (a centre of the Pb family), at H119, 0.9 Å into the Si from interface 1, Si(001) under Si₄O₅N₂", "note": "In HSE06 the step between the relaxed ends differs from its name, as Si118–O185 also forms. The two paths differ in whether Si118–O185 changes, so some of the functionals' spread may come from that.", "HSE06": 2.0, "HISS": 2.19, "r²SCAN": 1.98, "RPBE": 1.87}, {"member": "a dangling bond on Si, backed by three Si (a model of the Pb1 centre), at H122, 1.0 Å into the Si from interface 2, Si(001) under Si₄O₅N₂", "note": "In r²SCAN the end lies under 0.03 eV below the top, and so is hardly a minimum.", "HSE06": 1.93, "HISS": 2.18, "r²SCAN": 1.91, "RPBE": 1.69}, {"member": "a dangling bond on Si, backed by two N and one O, at H148, 4.1 Å into the amorphous Si₄O₅N₂ from interface 1, Si(001) under Si₄O₅N₂", "note": "In HSE06 and r²SCAN the program warned that an end may lie above its minimum, which would make the barrier from it too low. In HSE06 the path from the end has to climb at least 2.01 eV out of a well past the top, which is more than its barrier. So no rate is given that way. In HSE06 the path passes a well of at least 2.01 eV, so it is more than one step, and only one of its tops was climbed. In HSE06 the path dips at least 1.11 eV under its start on that side of the top, so the barrier from that dip is higher. In r²SCAN the path from the end has to climb at least 2.02 eV out of a well past the top, which is more than its barrier. So no rate is given that way. In r²SCAN the path passes a well of at least 2.02 eV, so it is more than one step, and only one of its tops was climbed. In r²SCAN the path dips at least 1.13 eV under its start on that side of the top, so the barrier from that dip is higher.", "HSE06": 1.76, "HISS": 2.0, "r²SCAN": 1.7, "RPBE": 1.47}, {"member": "a dangling bond on Si, backed by two N and one O, at H150, 1.9 Å into the amorphous Si₄O₅N₂ from interface 1, Si(001) under Si₄O₅N₂", "HSE06": 3.39, "HISS": 3.71, "r²SCAN": 3.4, "RPBE": 3.07}], "agreement": {"margin": 0.05, "all methods": {"on_each_member's_sign": {"agree": 6, "disagree": 0}, "on_each_pair's_order": {"agree": 14, "disagree": 0, "too_close_to_tell": 1}}, "HISS against HSE06": {"on_each_member's_sign": {"agree": 6, "disagree": 0}, "on_each_pair's_order": {"agree": 14, "disagree": 0, "too_close_to_tell": 1}, "mean_difference": 0.228, "mean_absolute_difference_as_percent_of_the_mean_size": 9.3, "mean_absolute_difference_in_changes_between_members_as_percent_of_their_mean_size": 8.1}, "r²SCAN against HSE06": {"on_each_member's_sign": {"agree": 6, "disagree": 0}, "on_each_pair's_order": {"agree": 15, "disagree": 0}, "mean_difference": -0.0183, "mean_absolute_difference_as_percent_of_the_mean_size": 1.0, "mean_absolute_difference_in_changes_between_members_as_percent_of_their_mean_size": 3.9}, "RPBE against HSE06": {"on_each_member's_sign": {"agree": 6, "disagree": 0}, "on_each_pair's_order": {"agree": 15, "disagree": 0}, "mean_difference": -0.215, "mean_absolute_difference_as_percent_of_the_mean_size": 8.7, "mean_absolute_difference_in_changes_between_members_as_percent_of_their_mean_size": 13.2}}}]}